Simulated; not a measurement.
{"material": "amorphous SiO₂/largely crystalline HfO₂ with an oxide layer of 75% Na and 25% Tb", "family": "dipole layers between amorphous silica and largely crystalline hafnia", "design": {"dopant": "Na", "codopant": "Tb", "share": 25}, "added_cations_1e14_per_cm2": {"Na": 5.44, "Tb": 1.81}, "method": "Learned potentials made this structure. NEP89 quenched the two films, and PET-MAD relaxed them, and then, with every mass set to 25 u, melted the middle of the stack at 5000 K, held it at 3200 K for 4.5 ps, cooled it to 1400 K in 9 ps and then to 100 K, and relaxed it. r²SCAN in our DFT code at 500 eV (PAW, Γ point, dipole correction) then relaxed it for up to 12 steps, towards 0.12 eV/Å. Atoms tagged 0 stayed where the potentials put them, and those tagged 2 moved as one body. The undoped stacks' and crystalline oxides' values were calculated beforehand in our DFT code, with the same PAW files. A threshold shift is the vacuum step of a blank, which is the same stack with a layer of HfO₂, less this stack's. The learned potential is poor for open 4f shells, so it melted Y in place of Tb, and only the DFT relaxation tells the two apart. There Tb is trivalent, with its 4f electrons held in the core, so their levels are left out of the gap.", "check_against_measurements": "This method missed its check: for six elements, differences between mean shifts were 0.32 V off, where 0.25 was allowed and predicting no change gives 0.44. That supports a large change's direction, and not its size. The other quantities are unchecked. No measured shift was compared for Na. No measured shift was compared for Tb.", "limits": "There is no silicon channel, gate metal or fixed charge, and the layer was put at the interface by hand. The potentials have no explicit long-range electrostatics. PET-MAD's energies favour large dipoles more than r²SCAN's do, so it probably exaggerates differences between layers. The slab's free faces can set its gap. The melt's height is fixed by an assumed volume for each oxide, which the added thickness mostly repeats.", "note": "This is one small glass. Its step scatters from glass to glass by 0.6 to 1.2 V, depending on the layer, so only the mean of many is a prediction. A state's shares are as our DFT code divides it among the atoms, and another division would give other shares.", "caution": "Some of these results are doubtful; see the notes after them.", "zero_of_the_shifts": "The blank only adds HfO₂ to HfO₂, which should shift nothing, yet its vacuum step lies 0.26 ± 0.05 V from that of the stack with no layer, for an unknown cause. So the zero of these shifts is unsure by about that much, and those from the blank were mostly more negative than the measured ones.", "threshold_shift_of_all_cells_V": {"mean": -1.317, "standard_error": 0.083, "cells": 126, "mean_from_the_stack_with_no_layer": -1.059}, "r2SCAN": {"vacuum_step_hafnia_less_silica_eV": 0.236, "slab_gap_eV": 3.641, "highest_filled_state_shares": {"O": 0.94, "Si": 0.0, "Hf": 0.04, "Na": 0.01, "Tb": 0.01}, "lowest_empty_state_shares": {"O": 0.68, "Si": 0.2, "Hf": 0.01, "Na": 0.1, "Tb": 0.01}, "threshold_shift_V": -1.897, "largest_force_left_eV_per_angstrom": 0.27, "dopants": {"Na": {"effective_coordination_number": 4.07, "oxygen_bond_angstrom": 2.404, "share_of_its_oxygens_on_Si": 0.53, "share_of_its_oxygens_on_Hf": 0.47}, "Tb": {"effective_coordination_number": 5.44, "oxygen_bond_angstrom": 2.289, "share_of_its_oxygens_on_Si": 0.18, "share_of_its_oxygens_on_Hf": 0.82}}, "Si_O_Si_bridges": 47, "oxygens_on_one_Si": 3, "O_O_bonds": 0}, "structure_from_the_learned_potentials": {"cell_angstrom": [10.5, 10.5, 28.0], "elements": "O O O O O O Si O O O O Si O Si O O O O O O Si Si O O O Si O O Si Si O O Si O O O Si Si O O O Si O Si O Si O O O O O Si Si Si O O Si Si O Si O Si O Si O O O Si O O O Si O Hf Hf O O Hf O Hf Hf O O Hf O O Hf O O O O O Hf Hf Hf O O O O O O Hf O Hf O O O Hf O Hf O Hf Hf Hf O O Hf O O O O O O Hf O O O O O O O O Hf O O O Hf Hf O O Hf Hf O O O Na Na Na Na Na O O O Tb O O Na Tb", "tags": "01110010100100101010101110010100001011001011010001100111001001001101110112221122112222222111111122212222122211122111112121111222112112212122211111111111111111", "positions_angstrom": [[5.513, 0.102, 5.353], [9.696, 0.582, 9.629], [0.041, 6.38, 12.009], [6.151, 7.044, 10.266], [1.048, 9.253, 6.117], [4.401, 6.578, 8.242], [4.308, 3.554, 9.451], [0.268, 1.223, 5.312], [5.768, 1.053, 12.349], [9.171, 1.807, 7.298], [7.974, 6.078, 5.184], [5.617, 2.608, 11.795], [6.774, 4.021, 6.162], [9.333, 6.546, 7.926], [8.149, 0.152, 11.782], [2.059, 8.61, 8.431], [9.649, 8.702, 10.931], [5.366, 3.629, 8.244], [9.468, 6.484, 9.52], [2.837, 3.448, 8.804], [5.142, 7.686, 9.208], [8.251, 4.642, 5.963], [4.297, 4.873, 10.422], [8.019, 6.564, 11.58], [4.568, 3.61, 12.714], [6.03, 10.327, 8.367], [4.247, 4.987, 6.199], [6.38, 0.112, 9.907], [10.263, 1.562, 8.451], [2.512, 8.717, 9.965], [8.074, 7.434, 7.371], [4.642, 2.486, 5.945], [9.298, 1.867, 5.678], [9.106, 3.44, 5.241], [0.174, 0.381, 12.101], [2.879, 0.58, 5.852], [6.574, 10.386, 11.512], [1.527, 6.03, 11.414], [4.71, 0.629, 7.827], [7.489, 8.835, 5.257], [2.579, 0.751, 13.119], [4.408, 0.924, 6.237], [1.317, 4.803, 10.412], [1.766, 0.751, 11.775], [7.22, 0.104, 7.314], [4.209, 5.08, 12.034], [5.75, 8.758, 8.13], [9.016, 5.047, 7.352], [2.831, 7.26, 6.296], [1.797, 2.226, 11.005], [2.112, 10.11, 10.645], [1.318, 0.357, 6.233], [1.547, 7.996, 7.023], [1.56, 3.324, 9.837], [1.93, 7.412, 10.726], [2.668, 5.524, 12.481], [7.268, 7.373, 5.938], [4.265, 6.544, 6.62], [6.171, 8.914, 12.022], [5.257, 3.793, 6.631], [1.049, 0.831, 7.77], [6.506, 7.25, 12.082], [5.643, 7.14, 5.977], [7.098, 10.354, 5.702], [4.742, 2.355, 10.422], [4.099, 8.578, 10.068], [0.276, 7.023, 7.306], [9.55, 10.335, 11.063], [7.051, 7.145, 13.623], [0.202, 2.982, 9.05], [8.124, 0.929, 5.04], [9.409, 7.105, 11.032], [0.428, 2.546, 17.007], [0.426, 1.972, 22.529], [0.426, 7.227, 22.527], [5.678, 3.125, 22.951], [9.222, 10.143, 19.261], [5.708, 3.552, 17.659], [9.18, 8.376, 22.952], [9.177, 9.812, 21.423], [0.388, 1.088, 18.694], [0.377, 10.251, 17.105], [2.171, 8.374, 22.953], [7.426, 7.228, 22.532], [7.425, 0.723, 20.943], [3.925, 0.722, 20.941], [2.176, 4.561, 21.43], [5.676, 8.376, 22.96], [9.176, 5.934, 22.901], [5.706, 4.782, 19.348], [5.383, 7.849, 15.845], [0.709, 7.824, 17.928], [5.759, 8.879, 17.557], [2.151, 9.104, 17.27], [7.471, 1.014, 18.756], [2.318, 8.401, 15.372], [7.429, 3.449, 21.136], [3.926, 5.974, 20.945], [0.429, 5.965, 20.948], [5.631, 10.105, 19.287], [0.428, 3.44, 21.138], [3.925, 7.225, 22.532], [5.673, 0.685, 22.897], [2.175, 9.81, 21.422], [4.43, 5.16, 17.167], [0.426, 8.689, 21.129], [2.179, 5.932, 22.902], [5.678, 4.565, 21.426], [9.133, 7.368, 19.15], [3.889, 1.02, 18.764], [7.483, 7.687, 17.434], [5.676, 9.813, 21.428], [9.18, 4.563, 21.43], [7.416, 6.257, 18.899], [5.65, 7.389, 19.03], [0.307, 5.033, 17.308], [2.053, 3.724, 17.327], [4.003, 10.176, 17.189], [2.174, 3.122, 22.959], [2.133, 2.157, 18.913], [3.926, 3.448, 21.141], [9.443, 7.955, 15.748], [2.211, 5.052, 19.124], [4.082, 6.116, 18.882], [2.372, 4.65, 15.57], [9.175, 0.682, 22.896], [3.927, 8.696, 21.143], [0.425, 0.716, 20.944], [7.268, 5.05, 17.288], [9.096, 4.824, 19.212], [7.425, 5.975, 20.948], [9.177, 2.153, 18.816], [9.279, 8.778, 17.592], [9.176, 3.124, 22.956], [5.674, 5.934, 22.9], [7.424, 10.124, 17.301], [7.426, 1.979, 22.525], [0.262, 6.158, 18.906], [7.425, 8.696, 21.141], [2.175, 0.68, 22.894], [3.925, 1.975, 22.526], [9.097, 3.734, 17.176], [2.21, 10.095, 19.197], [3.319, 7.5, 17.714], [6.95, 3.421, 11.6], [7.222, 4.945, 9.913], [0.343, 5.98, 15.269], [0.297, 9.539, 14.591], [4.023, 9.804, 14.186], [8.278, 4.392, 13.122], [3.93, 2.582, 17.19], [8.91, 4.617, 15.35], [5.122, 6.309, 12.466], [3.619, 6.616, 15.63], [5.677, 2.101, 19.059], [7.348, 2.48, 17.116], [2.904, 2.796, 14.187], [7.682, 6.645, 15.511]]}, "structure_after_r2SCAN": {"cell_angstrom": [10.5, 10.5, 28.0], "elements": "O O O O O O Si O O O O Si O Si O O O O O O Si Si O O O Si O O Si Si O O Si O O O Si Si O O O Si O Si O Si O O O O O Si Si Si O O Si Si O Si O Si O Si O O O Si O O O Si O Hf Hf O O Hf O Hf Hf O O Hf O O Hf O O O O O Hf Hf Hf O O O O O O Hf O Hf O O O Hf O Hf O Hf Hf Hf O O Hf O O O O O O Hf O O O O O O O O Hf O O O Hf Hf O O Hf Hf O O O Na Na Na Na Na O O O Tb O O Na Tb", "tags": "01110010100100101010101110010100001011001011010001100111001001001101110112221122112222222111111122212222122211122111112121111222112112212122211111111111111111", "positions_angstrom": [[5.513, 0.102, 5.353], [9.667, 0.638, 9.624], [-0.013, 6.425, 11.893], [6.158, 7.047, 10.279], [1.048, 9.253, 6.117], [4.401, 6.578, 8.242], [4.302, 3.578, 9.454], [0.268, 1.223, 5.312], [5.821, 1.151, 12.338], [9.171, 1.807, 7.298], [7.974, 6.078, 5.184], [5.627, 2.715, 11.792], [6.774, 4.021, 6.162], [9.333, 6.546, 7.926], [8.177, 0.18, 11.785], [2.059, 8.61, 8.431], [9.723, 8.796, 10.844], [5.366, 3.629, 8.244], [9.285, 6.54, 9.532], [2.837, 3.448, 8.804], [5.139, 7.688, 9.21], [8.251, 4.642, 5.963], [4.292, 4.912, 10.388], [8.009, 6.915, 11.795], [4.589, 3.736, 12.682], [6.03, 10.327, 8.367], [4.247, 4.987, 6.199], [6.39, 0.128, 9.904], [10.263, 1.562, 8.451], [2.528, 8.81, 9.963], [8.074, 7.434, 7.371], [4.642, 2.486, 5.945], [9.298, 1.867, 5.678], [9.106, 3.44, 5.241], [0.246, 0.485, 12.028], [2.879, 0.58, 5.852], [6.596, 10.446, 11.519], [1.452, 6.096, 11.266], [4.71, 0.629, 7.827], [7.489, 8.835, 5.257], [2.636, 1.08, 12.987], [4.408, 0.924, 6.237], [1.228, 5.014, 10.094], [1.812, 0.94, 11.661], [7.22, 0.104, 7.314], [4.091, 5.157, 11.996], [5.75, 8.758, 8.13], [9.016, 5.047, 7.352], [2.831, 7.26, 6.296], [1.706, 2.424, 10.938], [2.186, 10.263, 10.56], [1.318, 0.357, 6.233], [1.547, 7.996, 7.023], [1.496, 3.467, 9.727], [1.932, 7.55, 10.791], [2.481, 5.378, 12.299], [7.268, 7.373, 5.938], [4.265, 6.544, 6.62], [6.167, 8.983, 12.044], [5.257, 3.793, 6.631], [1.049, 0.831, 7.77], [6.342, 7.313, 12.093], [5.643, 7.14, 5.977], [7.098, 10.354, 5.702], [4.743, 2.393, 10.436], [4.11, 8.611, 10.045], [0.276, 7.023, 7.306], [9.582, 10.406, 11.066], [6.588, 6.909, 13.698], [0.169, 3.033, 8.944], [8.124, 0.929, 5.04], [9.358, 7.237, 11.018], [1.176, 3.328, 16.367], [1.115, 2.85, 21.961], [1.116, 8.105, 21.96], [6.368, 4.003, 22.383], [9.921, 10.969, 18.681], [6.417, 4.388, 17.098], [9.869, 9.254, 22.384], [9.866, 10.69, 20.856], [1.1, 1.86, 18.112], [1.043, 11.026, 16.506], [2.86, 9.252, 22.386], [8.115, 8.106, 21.964], [8.115, 1.601, 20.375], [4.615, 1.6, 20.373], [2.866, 5.439, 20.863], [6.366, 9.254, 22.392], [9.866, 6.812, 22.333], [6.413, 5.633, 18.778], [5.972, 9.097, 15.189], [1.422, 8.62, 17.371], [6.394, 9.704, 17.0], [2.855, 9.88, 16.706], [8.15, 1.83, 18.183], [2.962, 9.057, 14.881], [8.119, 4.327, 20.568], [4.615, 6.852, 20.378], [1.118, 6.843, 20.38], [6.303, 10.991, 18.694], [1.117, 4.318, 20.57], [4.615, 8.103, 21.964], [6.362, 1.563, 22.33], [2.864, 10.688, 20.854], [5.276, 6.094, 16.576], [1.115, 9.567, 20.561], [2.868, 6.81, 22.334], [6.367, 5.443, 20.858], [9.794, 8.211, 18.517], [4.562, 1.898, 18.209], [8.093, 8.44, 16.766], [6.365, 10.691, 20.86], [9.869, 5.441, 20.862], [8.099, 7.092, 18.328], [6.391, 8.241, 18.529], [0.962, 5.821, 16.778], [2.739, 4.575, 16.821], [4.606, 11.115, 16.611], [2.863, 4.0, 22.391], [2.786, 3.015, 18.382], [4.616, 4.326, 20.574], [10.086, 8.692, 15.138], [2.923, 5.955, 18.534], [4.813, 6.986, 18.309], [3.098, 5.474, 15.096], [9.864, 1.56, 22.328], [4.616, 9.574, 20.575], [1.115, 1.593, 20.376], [8.044, 5.833, 16.732], [9.786, 5.662, 18.681], [8.114, 6.853, 20.38], [9.887, 2.971, 18.204], [9.908, 9.594, 16.982], [9.866, 4.002, 22.388], [6.364, 6.812, 22.332], [8.14, 10.909, 16.757], [8.116, 2.857, 21.957], [0.943, 6.992, 18.349], [8.115, 9.574, 20.573], [2.864, 1.558, 22.326], [4.614, 2.853, 21.959], [9.822, 4.501, 16.679], [2.859, 10.953, 18.633], [4.21, 8.469, 17.195], [6.965, 3.517, 11.576], [7.257, 4.982, 9.918], [1.152, 6.801, 14.783], [1.016, 10.177, 14.193], [4.526, 10.672, 14.099], [8.315, 4.431, 13.178], [4.613, 3.492, 16.708], [9.63, 5.312, 14.798], [4.753, 6.586, 12.307], [4.552, 7.417, 14.93], [6.386, 2.964, 18.503], [8.025, 3.273, 16.524], [2.572, 3.278, 13.973], [8.415, 7.239, 14.952]]}, "notes_on_the_results": {"known_limit": "Where our DFT code holds a lanthanide's 4f shell in the core, it uses pslibrary's PAW files with an added f projector. That projector was set by agreement with VASP, so a repeat in VASP isn't wholly independent. "}, "run_times": ["melt and quench of 2 cells with the learned potential PET-MAD, 64 runs (158 atoms): 2,491 to 6,196 s each on 4 vCPUs (AMD EPYC, Intel Xeon).", "r²SCAN relaxation in our DFT code, 127 runs (158 atoms): 100 to 1,220 s each on 16 vCPUs (AMD EPYC, Intel Xeon).", "HSE06 single point in our DFT code, 4 runs (158 atoms): 748 to 918 s each on 16 vCPUs (Intel Xeon)."]}